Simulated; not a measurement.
{"formula": "SrAg(HF2)F4", "space_group": "P-1", "property": "relaxed structure and formation energy", "method": {"name": "r²SCAN", "program": "dft", "known_error": "On oxides and halides in our tests, it missed measured formation enthalpies by 0.07 eV per atom and volumes by 1% on average. Its competing phases and elements may have used any of our builds. Put on one zero, their energies agreed within 0.13 meV per atom in nine of ten, but about one magnetic run in fifty ended in another state."}, "notes": ["The hull is built from a list of measured and predicted phases of these elements, in the same method. Most of those were relaxed by a learned potential and then loosely by DFT, which in a few left the potential's cell as it was.", "In our tests the cohesive energies of 22 transition metals missed by 0.4 eV per atom on average, and a compound carries its elements' errors in proportion.", "A label such as F1 counts that element's sites, in the structure's order.", "Our list of phases has no other structure of this formula, so none was compared.", "In our tests on oxides and fluorides of Cu or Ag that is beyond divalent, the gap in r²SCAN was typically 45 to 65% narrower than HSE06's, which may itself be too wide."], "structure": {"cell": {"a": 4.282, "b": 4.971, "c": 6.055, "alpha": 83.41, "beta": 69.72, "gamma": 89.66}, "sites": [["Ag", "1a", 0, 0, 0], ["Sr", "1h", 0.5, 0.5, 0.5], ["H", "1b", 0, 0, 0.5], ["F", "2i", 0.0187, 0.784, 0.449], ["F", "2i", 0.2587, 0.3312, 0.936], ["F", "2i", 0.3691, 0.8788, 0.7498]], "relaxed_in": "r²SCAN", "before_relaxation": {"source": "a calculated one from the Alexandria database", "space_group": "P1", "cell": {"a": 4.795, "b": 5.5, "c": 5.639, "alpha": 81.08, "beta": 76.13, "gamma": 67.29}, "sites": [["Ag", "1a", 0, 0, 0], ["Sr", "1a", 0.3951, 0.4796, 0.522], ["H", "1a", 0.9933, 0.4907, 0.1379], ["F", "1a", 0.0252, 0.5079, 0.9284], ["F", "1a", 0.264, 0.9357, 0.6726], ["F", "1a", 0.3573, 0.785, 0.1482], ["F", "1a", 0.6409, 0.2132, 0.8566], ["F", "1a", 0.7344, 0.063, 0.3247], ["F", "1a", 0.9522, 0.4771, 0.3495]]}}, "values": {"formation_energy_eV_per_atom": -2.331, "energy_above_hull_meV_per_atom": 12, "cohesive_energy_eV_per_atom": 3.69, "band_gap_eV": 2.25, "gap_is_direct": false, "least_direct_gap_eV": 2.27, "density_g_per_cm3": 4.3, "volume_Å3_per_atom": 13.34, "magnetic_order": "none", "dimensions_of_bonding": 3, "is_polar": false, "nearest_neighbours_Å": {"H–F": 1.15, "Ag–F": 1.91, "Sr–F": 2.49}, "neighbours": {"Ag": "4 F (2 at 1.91 and 2 at 1.92 Å) [AgF₄ square, angles 85 to 95°]", "Sr": "8 F at 2.49 to 2.58 Å [SrF₈ cube; 2 more F at 3.24 Å]", "H": "2 F at 1.15 Å (180° apart)", "F1": "1 H at 1.15 Å and 2 Sr at 2.55 and 2.58 Å (Sr–F–Sr 113°)", "F2": "1 Ag at 1.91 Å and 1 Sr at 2.52 Å", "F3": "1 Ag at 1.92 Å and 1 Sr at 2.49 Å"}, "shortest_distances_of_other_pairs_Å": {"Ag–Sr": 3.71}, "lowest_mixture_of_other_formulas": [{"formula": "SrAg2F8", "space_group": "I-4", "share_of_atoms": 0.611, "formation_energy_eV_per_atom": -2.049, "structure_is_by_analogy": true}, {"formula": "Sr(HF2)2", "space_group": "Fddd", "share_of_atoms": 0.389, "formation_energy_eV_per_atom": -2.805, "structure_is_by_analogy": true}], "energy_above_that_mixture_meV_per_atom": 12}, "notes_on_the_results": {"notes": ["DFT reaches this structure both by itself and after a learned potential has taken the relaxation's first steps. No distortion of lower symmetry was looked for, except any that an order of spins or orbitals brings, so the crystal may be unstable against one.", "The crystal's relaxation began in space group P1 with 9 atoms in the primitive cell, and ended within 0.03 Å of the higher symmetry of space group P-1.", "Through its 4 F, Ag shares corners with 4 Sr. Through its 8 F, Sr shares edges with 2 Sr, and corners with 4 Ag.", "The formation energy is relative to fcc Ag, fcc Sr (ferromagnetic in r²SCAN, unlike the real metal; the moments lower that metal by about 8 meV per Sr atom), H₂ molecules and F₂ molecules.", "No moments survive from a start with parallel spins.", "The band gap is indirect, from the zone-boundary point k = (0.5, 0.5, 0.5) to the zone-boundary point k = (0.5, −0.5, 0). The least direct gap lies at the zone-boundary point k = (0.5, −0.5, 0). Here k is in the reciprocal axes of the conventional cell."]}, "run_times": {"relaxation_and_ground_state": ["The learned potential PET-MAD, first guess at the structure, which DFT may not use (9 atoms): 12 s on 4 vCPUs (Intel Xeon).", "r²SCAN single point, 2 runs (9 atoms, spin-polarised): 22 s (90 k-points) and 22 s (80 k-points) on 4 vCPUs (Intel Xeon).", "r²SCAN relaxation, 3 runs (9 atoms): from 11 s (360 k-points, 2 steps) to 17 s (90 k-points, 7 steps) on 16 vCPUs (Intel Xeon), summing to 43 s.", "r²SCAN relaxation, 2 runs (9 atoms, 48 k-points): 16 s (2 steps) and 26 s (12 steps) on 4 vCPUs (Intel Xeon).", "r²SCAN single point with band energies (9 atoms, 90 k-points, bands at 276 k-points): 6 s on 16 vCPUs (Intel Xeon).", "r²SCAN single point with band energies (9 atoms, 90 k-points, bands at 75 k-points): 18 s on 4 vCPUs (Intel Xeon).", "Together these used 21 vCPU-minutes."]}}